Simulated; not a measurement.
{"formula": "Mg2TeS", "space_group": "I-42d", "property": "effective masses", "method": {"name": "r²SCAN+rVV10 without spin–orbit coupling or phonons, as the bare bands' conductivity masses, averaged over each edge's carriers at 300 K", "program": "The DFT code and BoltzTraP2 26.3.1", "known_error": "We have no test on bands as narrow as its holes', whose masses depend strongly on the functional, and whose real carriers often hop as small polarons, while in our tests the electrons' masses of 12 semiconductors were 8% off HSE06's."}, "notes": ["A carrier's mass is the harmonic mean over directions.", "The distance to the next band is the least at one k-point, among the states within 0.1 eV of the edge.", "Spin–orbit coupling on its heavy atoms can change the masses markedly.", "The remaining notes are on the crystal's structure and ground state.", "The gap in r²SCAN+rVV10 is typically 20 to 30% too narrow, by our tests.", "With spin–orbit coupling a gap in r²SCAN+rVV10 is usually too narrow, so it needn't be nearer the real one than the gap without."], "caution": "The crystal's structure or ground state is in some doubt; see the notes after the results.", "structure": {"cell": {"a": 6.052, "c": 11.97}, "sites": [["Mg", "8d", 0.2935, 0.25, 0.125], ["Te", "4a", 0, 0, 0], ["S", "4b", 0, 0, 0.5]], "relaxed_in": "r²SCAN+rVV10", "starting_structure": "a calculated one from the Alexandria database"}, "values": {"electron_mass_mₑ": 0.26, "electron_masses_by_direction_mₑ": {"in the ab plane": 0.26, "along c": 0.26}, "electron_density_of_states_mass_mₑ": 0.27, "effective_density_of_conduction_states_at_300_K_per_cm3": 3.5e+18, "conduction_bottom_at": "Γ", "distance_to_the_next_conduction_band_eV": 0.0, "hole_mass_mₑ": 3.2, "hole_masses_by_direction_mₑ": {"in the ab plane": 4.8, "along c": 1.9}, "hole_density_of_states_mass_mₑ": 4.8, "effective_density_of_valence_states_at_300_K_per_cm3": 2.7e+20, "valence_top_at": "Γ", "distance_to_the_next_valence_band_eV": 0.1}, "ground_state": {"method": "r²SCAN+rVV10", "program": "dft", "energy_above_hull_meV_per_atom": 55, "magnetic_order": "none"}, "notes_on_the_results": {"notes": ["The remaining notes are on the crystal's structure and ground state.", "Learned potentials relaxed some other structures of this formula and put them higher, and DFT didn't calculate them, so one may still be lower."]}, "run_times": {"this_property": ["r²SCAN+rVV10 single point with band energies, 2 runs (8 atoms, 75 k-points): 10 s (bands at 80 k-points) and 30 s (bands at 30 k-points) on 4 vCPUs.", "r²SCAN+rVV10 single point with band energies, 4 runs (8 atoms, 75 k-points): from 9 s (bands at 320 k-points) to 18 s (bands at 248 k-points) on 16 vCPUs (AMD EPYC), summing to 49 s.", "BoltzTraP2, band interpolation and Boltzmann transport (8 atoms, 5 bands, 508 irreducible k-points): 15 s on 4 vCPUs (AMD EPYC).", "Together these used 17 vCPU-minutes."]}}